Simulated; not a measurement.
{"formula": "Pd4Au2Sn", "space_group": "P1", "property": "Mössbauer parameters", "of": {"nucleus": "119Sn"}, "method": {"name": "r²SCAN", "program": "dft", "known_error": "In our tests its isomer shifts missed 27 measured ones by 0.12 mm/s on average, and its splittings were typically a quarter off, and too large for tin(II)."}, "notes": ["The parameters are for atoms at rest. Velocities are for the γ ray of 23.87 keV. The splitting has the sign of eQVzz, for the excited level's tabulated quadrupole moment Q of −132 mb (Stone, IAEA, INDC(NDS)-0833, 2021). A site's number counts its element's sites in the structure's order.", "The isomer shift is against CaSnO₃ or SnO₂, from the density at the nucleus by a straight line that is fitted to the measured shifts of 27 sites. How well it ranks similar crystals hasn't been tested.", "Spin–orbit coupling is left out, which can move the gradients at and beside Au and Sn. In our tests it moved some heavy elements' by next to nothing, and Bi's in Bi₂Se₃ by over half."], "structure": {"cell": {"a": 5.65, "b": 6.503, "c": 7.018, "alpha": 111.77, "beta": 92.68, "gamma": 104.11}, "sites": [["Pd", "1a", 0, 0, 0], ["Pd", "1a", 0.0279, 0.2784, 0.427], ["Pd", "1a", 0.1177, 0.5613, 0.8689], ["Pd", "1a", 0.3891, 0.7082, 0.5833], ["Pd", "1a", 0.5227, 0.2703, 0.4153], ["Pd", "1a", 0.62, 0.5612, 0.861], ["Pd", "1a", 0.6689, 0.8414, 0.2896], ["Pd", "1a", 0.8014, 0.4041, 0.1386], ["Au", "1a", 0.158, 0.8483, 0.2917], ["Au", "1a", 0.2561, 0.1409, 0.7121], ["Au", "1a", 0.7538, 0.1369, 0.7077], ["Au", "1a", 0.8863, 0.6933, 0.5765], ["Sn", "1a", 0.3108, 0.4367, 0.1623], ["Sn", "1a", 0.4972, 0.9635, 0.0017]], "relaxed_in": "r²SCAN", "starting_structure": "a calculated one from the Alexandria database"}, "values": {"sites": {"Sn1": {"isomer_shift_mm_per_s": 1.65, "quadrupole_splitting_mm_per_s": -0.75, "Vzz_1e21_V_per_m2": 8.69, "asymmetry": 0.47, "Vzz_axis": "at 78° to its shortest bond (to Pd)"}, "Sn2": {"isomer_shift_mm_per_s": 1.69, "quadrupole_splitting_mm_per_s": 0.73, "Vzz_1e21_V_per_m2": -8.39, "asymmetry": 0.58, "Vzz_axis": "at 71° to its shortest bond (to Pd)"}}, "mean_isomer_shift_mm_per_s": 1.67}, "ground_state": {"method": "r²SCAN", "program": "dft", "energy_above_hull_meV_per_atom": 47, "magnetic_order": "none"}, "notes_on_the_results": {"notes": ["By Löwdin's projections, Sn1's valence shell holds 1.40 s and 2.59 p electrons, of which the p orbital along the axis of Vzz holds 0.82 electrons, and the two across it 0.89 each on average; Sn2's valence shell holds 1.41 s and 2.60 p electrons, of which the p orbital along the axis of Vzz holds 0.91 electrons, and the two across it 0.85 each on average. These counts move charge from anions to cations, so they compare only between sites with like neighbours, and to about 0.03 electron. In our tests an imbalance of under 0.2 electron followed the gradient poorly. In a few test crystals an s electron was worth about +3.6 mm/s of shift, and a p electron −0.4."]}, "run_times": {"this_property": ["r²SCAN single point with electric field gradients, 2 runs (14 atoms): 1.9 min (432 k-points) and 2.1 min (864 k-points) on 16 vCPUs (Intel Xeon).", "r²SCAN single point (14 atoms, 432 k-points): 2.4 min on 16 vCPUs (Intel Xeon).", "Together these used 1.7 vCPU-hours."]}}